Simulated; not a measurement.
{"formula": "Te2SeO7", "space_group": "Pmn2_1", "property": "point defect", "of": {"defect": "Cl on O's site", "site": ["O", "2a", 0, 0.6649, 0.5561]}, "method": {"name": "r²SCAN+rVV10 supercell at one k-point, searched from several starting structures in PBEsol, corrected for its size, and set against HSE06's band edges", "program": "VASP 6.6.1, with our DFT code for the band edges and the permittivity, and pydefect 0.10.1 for the correction"}, "notes": ["Only the nearest neighbours are listed, so longer bonds may be left out.", "The remaining notes are on the crystal's structure and ground state.", "The gap in r²SCAN+rVV10 is typically 20 to 30% too narrow, by our tests."], "caution": "Some of these results are doubtful; see the notes after them.", "values": {"stable_charges": null, "transition_levels": null, "formation_energy_with_fermi_level_at_valence_band_top_eV": null, "formation_energy_with_fermi_level_in_mid_gap_eV": null}, "structure": {"cell": {"a": 8.577, "b": 7.371, "c": 4.768}, "sites": [["Te", "4b", 0.2062, 0.1709, 0], ["Se", "2a", 0, 0.4595, 0.4315], ["O", "2a", 0, 0.103, 0.1293], ["O", "2a", 0, 0.3027, 0.6792], ["O", "2a", 0, 0.6649, 0.5561], ["O", "4b", 0.1588, 0.431, 0.2363], ["O", "4b", 0.2147, 0.9165, 0.8469]], "relaxed_in": "r²SCAN+rVV10", "starting_structure": "a calculated one from the Open Quantum Materials Database"}, "ground_state": {"method": "r²SCAN+rVV10", "program": "our DFT code", "energy_above_hull_meV_per_atom": 37, "magnetic_order": "none"}, "notes_on_the_results": {"notes": ["Charges from +1 to −1 were calculated, in a supercell of 80 atoms whose images lie 11.3 Å apart. There, at one mean-value k-point, away from Γ, VASP relaxed 13 defect structures with PBEsol, and then, with r²SCAN+rVV10, the best at each charge that the defect held. A relaxation stops, often at its first step in the second functional, once it is predicted to gain under 4 meV more in the first or 8 meV in the second, and that gain is counted. One that runs out of steps may have up to 50 meV left. The size correction (after Kumagai and Oba) uses a static permittivity of 12.2 to 15.3 by axis. Of three sites it is on the one that is lowest at a charge of +1, by 0.17 and 0.41 eV in PBEsol. Its other charges were started only there, and on another site its levels may differ. Of the five sites that O has, only three were calculated.", "The band edges are HSE06's, by our DFT code, 4.5 eV apart. Aligned by the mean electrostatic potential, HSE06's valence-band top lies 0.55 eV below r²SCAN+rVV10's, and its conduction-band bottom 0.40 eV above r²SCAN+rVV10's, whose gap is 3.60 eV with the supercell's settings. These values leave out spin–orbit coupling, which narrows the ground state's gap by 0.04 eV. Unless it is said below, a deep level stays put while those edges move, so its depth changes by that edge's shift.", "The defect's levels aren't settled, since at a charge of −1 a run didn't finish or didn't settle.", "The study goes on without counting those runs of the defect, so none of the numbers below is settled. As the Fermi level rises through the gap, the defect's charge goes from +1 to −1. (+1/−1) lies 1.33 eV above the valence-band top and 3.22 eV below the conduction-band bottom. It takes more than one electron at once (negative U), and there the charge 0 lies 0.23 eV higher with its hole self-trapped (and its self-interaction taken out). A missing state could only deepen the donor level.", "At a charge of +1, it has 1 Se at 2.15 Å, where O had 1 Se at 1.63 Å, and lies 0.7 Å off the site. At a charge of −1, it has 2 Te at 2.74 Å, 9 O at 2.75 to 3.34 Å and 1 Se at 2.76 Å, where O had 1 Se at 1.63 Å, 4 O at 2.67 to 2.96 Å and 2 Te at 2.81 Å, and lies 1.4 Å off the site.", "Formation energy, not settled: 0.59 eV with the Fermi level in mid-gap (0.20 eV at the valence-band top and −1.69 eV at the conduction-band bottom), with chemical potentials, counted from the elements at 0 K, of −1.20 eV for Cl and −0.66 eV for O, in equilibrium with Cl₂ gas at 1000 K and 1 bar, solid TeO₃ from the Materials Project and solid Te₄O₉ from the Materials Project. By these energies the crystal can't form from O₂ at 1000 K and 1 bar (−1.10 eV for O), so, of the growths that its competing phases allow, the one that needs the least of that gas is taken, whether or not it is the best. Where the energy is below zero, the defect would form until it had moved the Fermi level. These energies put the crystal 37 meV per atom above its competing phases of other formulas, so it is taken as level with them, which narrows the chemical potentials' range or fixes them.", "At a charge of 0 the defect can capture an electron from the conduction-band bottom, which frees 3.44 eV. Its luminescence isn't settled, since its levels aren't, so these numbers are only for information. The atoms then move, by 5.0 amu^½ Å in mass-weighted distance, and give 1.14 eV to phonons, so the emission peaks at 2.30 eV. Of that relaxation, 0.31 eV is the correction for the cell's size, mostly for the ions' polarisation beyond it. The motion and its forces are only those within the cell. By the forces that set off that motion, the phonons' mean energy is 55 meV, and so the Huang–Rhys factor is 21. That makes the band 0.59 eV wide at half its height in the cold, and 0.66 eV at 300 K. The two states' parabolas cross 1.2 eV up, which is the classical barrier to capture without light. Any error in HSE06's gap passes into these energies. This capture is at the level (0/−1), 1.11 eV above the valence-band top and 3.44 eV below the conduction-band bottom. That isn't among the levels above, since the state at a charge of 0 misses being stable by 0.23 eV where it comes nearest. In that state the hole traps itself. 38% of its orbital is on one Cl, with 20% on one Se and 19% on one O nearby. The Cl's 2 bonds to Te, of 2.74 Å, lengthen by 0.13 Å, and its bond to Se, of 2.76 Å, shortens by 0.22 Å.", "At a charge of −1 at least one starting structure didn't settle, or rearranged the whole cell, and is left out."], "on_the_method": {"known_error": "Twenty donors' levels were 0.15 eV from measured ones on average, but the seven deeper than 0.1 eV were 0.4 off and the worst 1.4; formation energies were 0.5 eV off for Schottky and Frenkel pairs, nearly all in halides, and a like calculation of neutral oxygen vacancies was 0.8 eV off."}}, "run_times": {"this_property": ["Our DFT code, r²SCAN single point, 2 runs (20 atoms): 11 s (45 k-points) and 34 s (144 k-points) on 4 vCPUs (Intel Xeon).", "Our DFT code, r²SCAN single point with band energies, 2 runs (20 atoms, 45 k-points): 14 s (bands at 47 k-points) and 17 s (bands at 64 k-points) on 16 vCPUs (AMD EPYC).", "Our DFT code, r²SCAN single point with band energies, 2 runs (20 atoms): 16 s (72 k-points, bands at 4 k-points) and 23 s (45 k-points, bands at 10 k-points) on 4 vCPUs (AMD EPYC).", "Our DFT code, HSE06 single point with band energies (20 atoms, 24 k-points, bands at 4 k-points): 1.8 min on 16 vCPUs (AMD EPYC).", "Our DFT code, r²SCAN DFPT Γ-point phonons, permittivity and Born charges with their ground state (20 atoms, 45 k-points, further k-points of its own for the field's response): 56 s on 16 vCPUs (AMD EPYC).", "pydefect, finite-size charge corrections, 17 runs: 2 to 3 s each on 4 vCPUs (AMD EPYC), summing to 36 s.", "Its runs, timed or not, include those on the perfect crystal, and any on an element, but not those behind its hull of competing phases."]}}